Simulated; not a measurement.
{"fragment": "CH2CCC", "formula": "C4H2", "face": "NiSi(111)", "about": "Part of a network of reactions for the thermal atomic layer deposition of NiSi on itself. The slab was cut from the crystal at rev-vdW-DF2's lattice (a = 5.156, b = 3.364, c = 5.600 Å), and is 8.2 Å thick, with its lowest 57% of atoms held and Ni and Si outermost. In rev-vdW-DF2 it had the lowest surface energy, by only 1 to 3%, of 39 endings of 9 low-index faces that aren't polar, each in its smallest cell, at chemical potentials midway between those of the film's equilibria with its two neighbouring solids. In rev-vdW-DF2's tests of this slab with Cl, CO and an adatom, a finer k-mesh than the energies' moved an energy of adsorption by up to 0.01 eV (0.8%), a wider cell (where the site was the same) by 0.009 eV (0.7%), and more held layers by 0.03 eV (2.3%), where the percentages are of those energies' mean size.", "method": "Plane-wave PAW DFT. rev-vdW-DF2 made the structures and vibrations, from starts that learned potentials proposed, and r²SCAN+rVV10, optB88-vdW and RPBE are single points on those structures. optB88-vdW is close kin to rev-vdW-DF2, so their agreement shows little, and RPBE has no dispersion, so it binds large fragments too weakly. A star marks what is adsorbed. Each fragment is alone in its cell on a clean face, where a film that grows is crowded and rough. Energies are electronic, with no zero-point energy unless they say so. The slab is Ni42Si48, with its lowest 51 atoms held, in a cell of 1.16 nm² by 25 Å, with a dipole correction. Its k-mesh is 2×2 shifted for structures and 3×3 shifted for energies, which are extrapolated from a Gaussian smearing of 0.2 eV. Each energy had a search for lower electronic states. rev-vdW-DF2's also tested for a magnet, and the other methods have spin only where it found one. Free molecules and solids were relaxed in rev-vdW-DF2 too, in cells and meshes of their own, and each method has one cutoff for them and the slab. Atoms count as bonded within 1.22 times the sum of their covalent radii plus 0.1 Å, and hollows of different stacking aren't told apart. Wavenumbers are with the slab held still, so by the reduced mass the stretch of a bond to one of its atoms is too low, by up to about half where that atom is much the lighter.", "search": "The learned potential PET-MAD relaxed 112 starts, which were made by docking it at random sites. It then tried 64 changes to the lowest. Another learned potential relaxed 144 more starts. DFT relaxed 5 of the proposed structures.", "known_errors": ["Against 9 binding energies of H, O and small molecules on Ru, Rh and Ir, derived from measurements, the mean absolute error was 0.33 eV (29% of the mean size) in rev-vdW-DF2, 0.49 (43%) in r²SCAN+rVV10, 0.33 (29%) in optB88-vdW and 0.29 (25%) in RPBE. In rev-vdW-DF2, all of them were too strong. RPBE's error is mostly that of NH₃ and two alkanes, which it binds too weakly or not at all. In rev-vdW-DF2, 7 differences between them of over 0.2 eV (0.61 on average) were 25% off, and 100% had the right sign. So rev-vdW-DF2 missed our pass mark (0.2 eV and 25%, with differences under 50% off and 85% right in sign). Trends between faces are barely tested. No measured case had a halogen, a precursor or a large ligand, or was on Mo or a compound.", "A random 75 early fragments were searched again, about three times as hard and from another seed. In rev-vdW-DF2 that found a state over 0.1 eV lower (3% of a mean formation energy) in 6 of them, by at most 0.8 eV. The larger ones among them had had about 50 to 65 starts on PET-MAD, where later ones have 112."], "first_starts_that_became_something_else_on_PET-MAD": {"[C]1[C]2[CH2][C]12*": 1}, "formation_energy_eV": {"reaction": "4 CH4(g) → CH2CCC* + 7 H2(g)", "rev-vdW-DF2": 4.95, "r²SCAN+rVV10": 5.27, "optB88-vdW": 4.98, "RPBE": 6.37, "range": "1.42 eV, 26% of their mean size (0.32 eV without RPBE)", "signs": "agree"}, "in_rev-vdW-DF2": {"bonded": "C to 1 Ni and 2 Si; C to 1 Ni and 1 Si (×2); C to 1 Ni", "bonds_to_the_slab_Å": {"C1–Si(s)": [1.87, 1.89], "C1–Ni(s)": [2.08], "C2–Si(s)": [1.9], "C2–Ni(s)": [2.23], "C3–Si(s)": [1.88], "C3–Ni(s)": [2.16], "C4–Ni(s)": [2.13]}, "own_bonds_Å": {"C1–C2": 1.41, "C2–C3": 1.48, "C3–C4": 1.4, "C4–H5": 1.09, "C4–H6": 1.09}, "bader_charge_e": -2.87, "bader_charges_e": {"C1": -1.43, "C2": -0.68, "C3": -0.73, "C4": -0.12, "H5": 0.05, "H6": 0.06}, "work_function_eV": {"clean": 4.92, "with_it": 4.63}, "d_band_centre_of_the_bonded_atoms_when_clean_eV": -2.1, "largest_move_of_a_slab_atom_Å": 0.5, "wavenumbers_cm-1": "211 271 313 403 419 504 551 668 697 795 879 922 1104 1242 1308 1446 3020 3111", "poses_and_their_eV_above_it_on_the_structures_mesh": [["C to 1 Ni and 2 Si; C to 1 Ni and 1 Si (×2); C to 1 Ni", 0.0], ["C to 1 Ni and 2 Si; C to 1 Ni and 1 Si; C to 1 Si (×2)", 0.71], ["C to 1 Ni and 1 Si; C to 1 Si (×3)", 0.91], ["C to 1 Ni and 2 Si; C to 1 Ni and 1 Si; C to 1 Si (×2)", 0.98], ["C to 1 Ni and 1 Si (×2); C to 1 Ni and 2 Si; C to 1 Si", 1.01]], "structure_Å": "C1 0.00 0.00 0.23; C2 -0.06 -1.38 0.53; C3 -1.35 -2.05 0.80; C4 -2.23 -1.58 1.78; H5 -1.97 -0.68 2.36; H6 -2.98 -2.23 2.22; Ni(s) 0.65 -0.90 -1.53; Si(s) -1.55 0.46 -0.70; Si(s) 1.64 0.81 -0.21; Si(s) 1.50 -2.38 0.09; Si(s) -1.75 -3.56 -0.24; Ni(s) -3.15 -1.31 -0.12"}, "run_times": ["a search for a fragment's poses with the learned potential PET-MAD (96 atoms): 426 s on 16 vCPUs (AMD EPYC).", "relaxations with a learned potential, and not DFT (96 atoms): 22 s on one shared H100.", "rev-vdW-DF2 relaxation of a slab, 6 runs (90 to 96 atoms): 40 to 133 s each on 16 vCPUs (AMD EPYC, Intel Xeon).", "rev-vdW-DF2 single point on a slab, with a search for lower electronic states, 3 runs (90 to 96 atoms): 27 to 445 s each on 16 vCPUs (AMD EPYC).", "r²SCAN+rVV10 single point on a slab, with a search for lower electronic states, 2 runs (90 to 96 atoms): 126 to 192 s each on 16 vCPUs (AMD EPYC).", "optB88-vdW single point on a slab, with a search for lower electronic states, 2 runs (90 to 96 atoms): 44 to 45 s each on 16 vCPUs (AMD EPYC).", "RPBE single point on a slab, with a search for lower electronic states, 2 runs (90 to 96 atoms): 29 to 47 s each on 16 vCPUs (AMD EPYC).", "rev-vdW-DF2 force constants of an adsorbate by finite differences in the DFT code (96 atoms): 480 s on 16 vCPUs (AMD EPYC)."]}